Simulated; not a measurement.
{"formula": "Na2In2GeSe6", "space_group": "Cc", "property": "the band gap in LAK, TASK, mTASK or HLE17, semilocal stand-ins for a hybrid", "method": {"name": "a meta-GGA made for gaps, starting from the crystal as relaxed in r²SCAN+rVV10", "program": "VASP 6.6.1", "settings": {"functional": "LAK"}, "run_in": "LAK", "in_general": "Each meta-GGA is self-consistent on the ground state's structure and magnetic order, without spin–orbit coupling. Against measured gaps, our mean signed errors for s–p semiconductors and for insulators over 4.5 eV were: TASK +0.1 and −0.5 eV, mTASK +0.4 and +0.5, LAK −0.2 and −2.4, HLE17 −0.3 and −1.7, and r²SCAN −0.6 and −2.5. All were low for oxides with empty d shells, and TASK averaged −0.7 in oxides and fluorides. VASP gives the levels, and our own scripts find the band edges. Any check in GPAW calls Libxc through a wrapper of our own for LAK and HLE17, and makes some of its PAW files afresh."}, "values": {"band_gap_in_LAK_in_eV": 2.12, "excess_of_the_least_direct_gap_over_the_band_gap_in_LAK_in_eV": 0}, "structure": {"cell": {"a": 12.725, "b": 8.096, "c": 12.822, "beta": 108.9}, "sites": [["Na", "4a", 0, 0.0763, 0], ["Na", "4a", 0.2184, 0.3052, 0.67], ["In", "4a", 0.0364, 0.4209, 0.3135], ["In", "4a", 0.3513, 0.0644, 0.0087], ["Ge", "4a", 0.2903, 0.226, 0.2551], ["Se", "4a", 0.0185, 0.2758, 0.4854], ["Se", "4a", 0.2103, 0.0038, 0.8112], ["Se", "4a", 0.213, 0.2578, 0.0636], ["Se", "4a", 0.25, 0.4603, 0.3461], ["Se", "4a", 0.4143, 0.2005, 0.6268], ["Se", "4a", 0.4847, 0.235, 0.2999]], "relaxed_in": "r²SCAN+rVV10", "starting_structure": "a measured one from the Crystallography Open Database"}, "notes_on_the_results": {"notes": ["Band gap in LAK, by VASP, on the structure that r²SCAN+rVV10 gave: 2.12 eV, direct, at Γ.", "Band gap in r²SCAN+rVV10 itself, by our DFT code in the ground state: 1.82 eV, indirect, from a point near k = (0, 0.17, 0) to Γ. Here k is in the reciprocal axes of the conventional cell."]}, "run_times": {"this_calculation": ["VASP, LAK ground state and band-edge search (22 atoms, 18 k-points): 23 min on 16 vCPUs (Intel Xeon)."]}}